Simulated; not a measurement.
{"formula": "Mg4HfAu5", "space_group": "P4/mmm", "property": "relaxed structure and formation energy", "method": {"name": "r²SCAN", "program": "our DFT code", "known_error": "On alloys and other crystals with few anions or none in our tests, it missed measured formation enthalpies by 0.05 eV per atom and volumes by 1.5% on average. Its competing phases and elements may have used any of our builds. Put on one zero, their energies agreed within 0.13 meV per atom in nine of ten, but about one magnetic run in fifty ended in another state."}, "notes": ["A learned potential took the relaxation's first steps, and DFT finished it. No distortion of lower symmetry was looked for, except any that an order of spins or orbitals brings, so the crystal may be unstable against one.", "The values with spin–orbit coupling rest on a further run, with no atom moved and the spins started along c. All the others leave it out. In our tests on six compounds, our DFT code and VASP differed by 0.01 eV per atom on average in the coupling's effect on the formation energy.", "The hull is built from a list of measured and predicted phases of these elements, in the same method. Most of those were relaxed by a learned potential and then loosely by DFT, which in a few left the potential's cell as it was.", "In our tests the cohesive energies of 22 transition metals missed by 0.4 eV per atom on average, and a compound carries its elements' errors in proportion.", "The states at the Fermi level are averaged over about 0.1 eV.", "A label such as Mg1 counts that element's sites, in the structure's order.", "The formation energy is relative to hcp Mg, hcp Hf and fcc Au.", "Our list of phases has no other structure of this formula, so none was compared.", "r²SCAN can give a metal moments that are too large, or that the real one lacks, and can choose the wrong order."], "caution": "Some of these results are doubtful; see the notes after them.", "structure": {"cell": {"a": 3.237, "c": 17.048}, "sites": [["Mg", "2g", 0, 0, 0.2075], ["Mg", "2g", 0, 0, 0.4027], ["Hf", "1a", 0, 0, 0], ["Au", "1d", 0.5, 0.5, 0.5], ["Au", "2h", 0.5, 0.5, 0.1065], ["Au", "2h", 0.5, 0.5, 0.3053]], "relaxed_in": "r²SCAN", "before_relaxation": {"source": "a calculated one from the Alexandria database", "space_group": "P4/mmm", "cell": {"a": 3.306, "c": 16.839}, "sites": [["Mg", "2g", 0, 0, 0.2068], ["Mg", "2g", 0, 0, 0.4025], ["Hf", "1a", 0, 0, 0], ["Au", "1d", 0.5, 0.5, 0.5], ["Au", "2h", 0.5, 0.5, 0.1045], ["Au", "2h", 0.5, 0.5, 0.3049]]}}, "values": {"formation_energy_eV_per_atom": -0.586, "energy_above_hull_meV_per_atom": 19, "cohesive_energy_eV_per_atom": 3.62, "band_gap_eV": 0.0, "states_at_fermi_level_per_eV_per_atom": 0.34, "unenhanced_sommerfeld_coefficient_mJ_per_K2_per_mol_of_atoms": 0.81, "density_g_per_cm3": 11.72, "volume_Å3_per_atom": 17.86, "magnetic_order": "ferromagnetic", "kind_of_order_is_decided_in_this_method": false, "net_moment_μB_per_formula_unit": 0.51, "formation_energy_with_spin_orbit_eV_per_atom": -0.598, "band_gap_with_spin_orbit_eV": 0.0, "states_at_fermi_level_with_spin_orbit_per_eV_per_atom": 0.35, "dimensions_of_bonding": 3, "is_polar": false, "nearest_neighbours_Å": {"Mg–Au": 2.83, "Hf–Au": 2.92}, "neighbours": {"Mg1": "8 Au (4 at 2.83 and 4 at 2.86 Å) and 5 Mg (4 at 3.24 and 1 at 3.33 Å)", "Mg2": "8 Au at 2.83 Å and 6 Mg (4 at 3.24, 1 at 3.32 and 1 at 3.33 Å)", "Hf": "8 Au at 2.92 Å and 4 Hf at 3.24 Å", "Au1": "8 Mg at 2.83 Å and 6 Au (4 at 3.24 and 2 at 3.32 Å)", "Au2": "4 Mg at 2.86 Å, 4 Hf at 2.92 Å and 4 Au at 3.24 Å", "Au3": "8 Mg at 2.83 Å and 6 Au (4 at 3.24, 1 at 3.32 and 1 at 3.39 Å)"}, "shortest_distances_of_other_pairs_Å": {"Mg–Hf": 3.54}, "lowest_mixture_of_other_formulas": [{"formula": "MgAu", "space_group": "Pm-3m", "share_of_atoms": 0.8, "formation_energy_eV_per_atom": -0.61, "structure_is_from": "the Materials Project"}, {"formula": "HfAu", "space_group": "P4/nmm", "share_of_atoms": 0.2, "formation_energy_eV_per_atom": -0.584, "structure_is_from": "the Materials Project"}], "energy_above_that_mixture_meV_per_atom": 19}, "notes_on_the_results": {"notes": ["Another state ties with parallel spins, which are shown by convention.", "The magnetic order is undecided, since the lowest states are too close to rank with confidence."]}, "run_times": {"relaxation_and_ground_state": ["The learned potential PET-MAD, first guess at the structure, which DFT may not use (10 atoms): 11 s on 4 vCPUs (Intel Xeon).", "Our DFT code, r²SCAN single point, 7 runs (10 atoms): from 11 s (196 k-points, light settings) to 43 s (484 k-points, spin-polarised) on 4 vCPUs (AMD EPYC), summing to 2.4 min.", "Our DFT code, r²SCAN single point, 6 runs (spin-polarised): from 14 s (20 atoms, 128 k-points, light settings) to 65 s (40 atoms, 121 k-points, light settings) on 16 vCPUs (AMD EPYC), summing to 3.6 min.", "Our DFT code, r²SCAN relaxation, 3 runs (spin-polarised): from 14 s (10 atoms, 256 k-points, 5 steps) to 1.9 min (20 atoms, 242 k-points, 5 steps) on 16 vCPUs (AMD EPYC), summing to 2.4 min.", "Our DFT code, r²SCAN single point, 2 runs (20 atoms, spin-polarised, light settings): 21 s (128 k-points) and 30 s (98 k-points) on 16 vCPUs (AMD EPYC).", "Our DFT code, r²SCAN single point with band energies (10 atoms, 484 k-points, bands at 141 k-points, spin-polarised): 23 s on 16 vCPUs (AMD EPYC).", "Our DFT code, r²SCAN single point with density of states (10 atoms, 98 k-points, 784-point k-mesh for the density of states, spin-polarised): 14 s on 16 vCPUs (AMD EPYC).", "Our DFT code, r²SCAN+SOC single point with density of states (10 atoms, 98 k-points, 784-point k-mesh for the density of states): 42 s on 16 vCPUs (AMD EPYC).", "Together these used 2.3 vCPU-hours."]}}